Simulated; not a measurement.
{"formula": "La2Cu3Au2", "space_group": "C2/m", "property": "electric field gradients and quadrupole couplings", "method": {"name": "r²SCAN", "program": "dft", "known_error": "These runs use's own PAW data, which differ from the ground state's."}, "notes": ["The gradients are for atoms at rest. Vzz is the tensor's principal value of largest size. A coupling is the size of eQVzz/h, for the isotope's tabulated quadrupole moment Q (Stone, IAEA, INDC(NDS)-0833, 2021). A site's number counts its element's sites in the structure's order.", "Spin–orbit coupling is left out, which can move the gradients at and beside Au. In our tests it moved some heavy elements' by next to nothing, and Bi's in Bi₂Se₃ by over half.", "At La, Cu1 and Cu2, a coarser mesh of k-points may change the gradient by up to a quarter, or by 0.04 × 10²¹ V/m² where it is small."], "values": {"sites": {"La": {"Vzz_1e21_V_per_m2": -3.74, "asymmetry": 0.02, "isotope": "139La", "quadrupole_coupling_size_MHz": 18.6, "highest_NQR_line_MHz": 3.99}, "Cu1": {"Vzz_1e21_V_per_m2": 4.13, "asymmetry": 0.21, "isotope": "63Cu", "quadrupole_coupling_size_MHz": 22.0, "highest_NQR_line_MHz": 11.1}, "Cu2": {"Vzz_1e21_V_per_m2": 6.35, "asymmetry": 0.61, "isotope": "63Cu", "quadrupole_coupling_size_MHz": 33.8, "highest_NQR_line_MHz": 17.9}, "Au": {"Vzz_1e21_V_per_m2": 25.4, "asymmetry": 0.64, "Vzz_axis": "along a", "isotope": "197Au", "quadrupole_coupling_size_MHz": 336, "highest_NQR_line_MHz": 179}}}, "structure": {"cell": {"a": 10.476, "b": 4.381, "c": 6.731, "beta": 105.16}, "sites": [["La", "4i", 0.334, 0, 0.2758], ["Cu", "2a", 0, 0, 0], ["Cu", "4i", 0.0604, 0, 0.3738], ["Au", "4i", 0.3822, 0, 0.806]], "relaxed_in": "r²SCAN", "starting_structure": "a calculated one from the Alexandria database"}, "ground_state": {"method": "r²SCAN", "program": "dft", "energy_above_hull_meV_per_atom": 64, "magnetic_order": "none"}, "notes_on_the_results": {"notes": ["By Löwdin's projections in the DFT code, Au's d orbitals hold 9.63 electrons, and dxy + dx²−y² − (dxz + dyz)/2 − dz² is +0.01, with z along the axis of Vzz. These counts move charge from anions to cations, so they compare only between sites with like neighbours, and to about 0.03 electron. A positive imbalance makes Vzz more positive, but uneven p orbitals, which aren't counted, often outweigh it.", "The gradient at Au is less sure than the known error says. Those of linear gold(I) were 11 to 38% too small, and those of square-planar gold(III) up to 1.9 mm/s off, most of all where the measured one is near zero."]}, "run_times": {"this_property": ["r²SCAN single point with electric field gradients (7 atoms, 2,800 k-points): 38 s on 16 vCPUs (Intel Xeon).", "r²SCAN single point with electric field gradients on a coarser k-mesh as a check (7 atoms, 1,280 k-points): 44 s on 4 vCPUs (Intel Xeon).", "r²SCAN single point (7 atoms, 576 k-points): 76 s on 4 vCPUs (Intel Xeon).", "Together these used 18 vCPU-minutes."]}}